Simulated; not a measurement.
{"formula": "Bi2NiMnO6", "space_group": "P2_1/c", "property": "surface energy and band edges", "of": {"face": "(0 1 0)", "termination": "O, with O at 0.51 Å beneath it as cut"}, "method": {"name": "r²SCAN+U (U = 2.4 eV on Ni and 1.7 eV on Mn) on a slab, with HSE06 for the band edges that are marked so", "program": "dft", "known_error": "Magnets with a gap are untested, and on ten faces of other crystals ionisation energies were on average 0.8 eV too low in r²SCAN and 0.4 eV off in HSE06, and up to 1.7 and 1.1 too low. No slab in those tests had a U."}, "notes": ["The slab was started in the crystal's magnetic order, and no other was tried at the face.", "The moments are sizes, for each element's outermost atoms, however deep those lie. Each is within a sphere whose radius is about 0.4 of its atom's shortest bond, so a change in that bond at the face changes the value by that alone.", "The cut isn't flat, but goes round some atoms.", "With a U, the d or f electrons at a face may have several states, and no other was sought.", "The slab is bare and stoichiometric. A learned potential (PET-OMat) chose its cut and starting positions, from which r²SCAN+U relaxed it, with its middle held. A reconstruction may have been missed.", "The remaining notes are on the crystal's structure and ground state.", "In our tests on oxides, the gap in r²SCAN with a U missed measured ones by 0.5 eV on average, and was about as often too wide as too narrow.", "r²SCAN+U can choose the wrong magnetic order, or give one to a crystal that really has none."], "values": {"surface_energy_J_per_m2": 1.02, "ionisation_energy_eV": 5.77, "electron_affinity_eV": 4.67, "ionisation_energy_hse06_eV": 6.22, "electron_affinity_hse06_eV": 4.3, "gap_at_face_eV": 1.1, "tensile_surface_stress_averaged_over_directions_N_per_m": 0.2, "outer_atoms_move_out_from_slab_middle_A": {"O": -0.08}, "moment_within_spheres_of_topmost_atoms_μB": {"Ni": 1.57, "Mn": 2.57}, "their_moment_within_spheres_in_the_crystal_μB": {"Ni": 1.66, "Mn": 2.73}}, "structure": {"cell": {"a": 5.359, "b": 5.624, "c": 9.371, "beta": 124.77}, "sites": [["Bi", "4e", 0.235, 0.0554, 0.7425], ["Ni", "2a", 0, 0, 0], ["Mn", "2d", 0.5, 0, 0.5], ["O", "4e", 0.1702, 0.1888, 0.4662], ["O", "4e", 0.2586, 0.7198, 0.4525], ["O", "4e", 0.3442, 0.0291, 0.2589]], "relaxed_in": "r²SCAN+U (U = 2.4 eV on Ni and 1.7 eV on Mn)", "starting_structure": "a calculated one from the Materials Project", "slab": {"atoms": 60, "thickness_A": 16.9, "surface_cell": {"a": 5.36, "b": 7.7, "gamma": 90.1}}}, "ground_state": {"method": "r²SCAN+U", "program": "dft", "energy_above_hull_meV_per_atom": 19, "magnetic_order": "ferromagnetic"}, "notes_on_the_results": {"notes": ["The cut breaks 9.7 Bi–O (2.39 to 2.45 Å) and 9.7 Ni–O (2.08 to 2.09 Å) bonds per nm², besides 9.7 Bi–O (2.72 to 2.75 Å) contacts, for the two new faces together.", "The values leave out spin–orbit coupling, which takes the crystal's gap from 1.10 to 1.01 eV, and can move both band edges.", "Another cut of this face gives 1.07 J/m²."]}, "run_times": {"this_property": ["The learned potential PET-OMat, first guess at the structure, which DFT may not use (20 atoms): 7 s on 4 vCPUs (AMD EPYC).", "The learned potential PET-OMat, screening and relaxations of candidate slabs, 4 runs (at most 96 atoms): from 1.7 min (1 face) to 7.4 min (14 faces) on 16 vCPUs (AMD EPYC), summing to 14 min.", "r²SCAN+U relaxation in a fixed cell, 8 runs (spin-polarised, cell with vacuum): from 44 s (40 atoms, 9 k-points, 7 steps) to 2.2 min (60 atoms, 15 k-points, 6 steps) on 16 vCPUs (AMD EPYC), summing to 10 min.", "r²SCAN+U single point, 22 runs (spin-polarised): from 8 s (20 atoms, 60 k-points) to 9.7 min (60 atoms, 110 k-points, cell with vacuum) on 16 vCPUs (AMD EPYC), summing to 31 min.", "r²SCAN+U single point (120 atoms, 55 k-points, spin-polarised, cell with vacuum): 16 min on 32 vCPUs (AMD EPYC).", "r²SCAN+U single point with band energies, 4 runs (60 atoms, spin-polarised, cell with vacuum): from 2.5 min (16 k-points, bands at 28 k-points) to 3.9 min (24 k-points, bands at 29 k-points) on 16 vCPUs (AMD EPYC), summing to 12 min.", "r²SCAN+U single point with band energies (20 atoms, 36 k-points, bands at 1 k-point, spin-polarised): 21 s on 4 vCPUs (AMD EPYC).", "HSE06 single point with band energies (20 atoms, 36 k-points, bands at 5 k-points, spin-polarised): 60 s on 16 vCPUs (AMD EPYC).", "HSE06 single point, 4 runs (40 atoms, spin-polarised, cell with vacuum): from 2.8 min (6 k-points) to 4.0 min (9 k-points) on 16 vCPUs (AMD EPYC), summing to 14 min.", "Together these used 30 vCPU-hours.", "These runs were for 6 cuts of its faces together."]}}